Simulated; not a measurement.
{"series": "A radical breaks one of a surface atom's bonds (the etchant: H; the surface: 4H-SiC(0001), with one H on each top Si atom; the site: 1; the bond: to *C (a back bond); the atom's end groups: H₂; the atom's bonds to the solid: 2; the earlier steps: 1 × H₂)", "what_changes": "the atom that the radical attacks", "about": "These values are gathered from the members' own records, and the series may have further members that aren't given here. A pair of members is compared in the methods that have both. The methods disagree on it if two put it in opposite orders, each by more than any stated margin, and it's otherwise too close to tell if one is within that margin. Signs are counted likewise. A percentage is null where the mean size is within the margin. Agreement between methods doesn't show that they're right.", "quantities": [{"quantity": "the reaction energy, in eV", "methods_and_checks": ["Plane-wave PAW DFT on slabs in VASP 6.6.1, with no zero-point terms. A learned potential proposed the structures, r²SCAN+rVV10 converged them, and any other method is a single point on those. For five abstractions of H from silanes and germane by H or Br atoms in the gas, whose measured activation energies are 0.03 to 0.22 eV, r²SCAN+rVV10 and HSE06-D3(BJ) gave no barrier, and CCSD(T) on r²SCAN+rVV10's paths was 67% too low, so all missed our mark. The highest step of one atom's removal didn't predict the measured activation energies of eight whole etches of Si and SiO₂, and missed our mark. Three of those, all by halogens or their atoms, had a stage for which no path to a stable product was found, and the other five were off by 0.8 eV on average (about 80%). These checks, and any counts of repeated searches, are from calculations in our DFT code, another code. The quickest 26 of 28 steps that were searched afresh in both codes had the same sort of outcome, though in one a search found only a part of the path. Their r²SCAN+rVV10 barriers and other energies differed by a mean 0.018 eV (under 2%), and by at most 0.05 eV but for two reaction energies (0.13 and 0.28 eV), whose searches probably found different products. The other 2 weren't compared. RPBE has no dispersion term, so can put a state that dispersion binds, as it does a large adsorbed molecule, far too high. The methods' agreement is therefore also counted without it."], "members": [{"member": "its neighbour", "note": "Its own record lists a doubt. Earlier steps pressed their atoms into a tight place, and the value includes the relief of any strain there. It's to the lowest product found.", "r²SCAN+rVV10": -0.6, "HSE06-D3(BJ)": -0.46, "rev-vdW-DF2": -0.65, "RPBE": -0.49}, {"member": "the reacting one", "note": "Its own record lists a doubt. Earlier steps pressed their atoms into a tight place, and the value includes the relief of any strain there.", "r²SCAN+rVV10": -0.35, "HSE06-D3(BJ)": -0.16, "rev-vdW-DF2": -0.37, "RPBE": -0.2}], "agreement": {"margin": 0.03, "all methods but RPBE": {"on_each_member's_sign": {"agree": 2, "disagree": 0}, "on_each_pair's_order": {"agree": 1, "disagree": 0}}, "all methods": {"on_each_member's_sign": {"agree": 2, "disagree": 0}, "on_each_pair's_order": {"agree": 1, "disagree": 0}}, "HSE06-D3(BJ) against r²SCAN+rVV10": {"on_each_member's_sign": {"agree": 2, "disagree": 0}, "on_each_pair's_order": {"agree": 1, "disagree": 0}, "mean_difference": 0.165, "mean_absolute_difference_as_percent_of_the_mean_size": 34.7, "mean_absolute_difference_in_changes_between_members_as_percent_of_their_mean_size": 20.0}, "rev-vdW-DF2 against r²SCAN+rVV10": {"on_each_member's_sign": {"agree": 2, "disagree": 0}, "on_each_pair's_order": {"agree": 1, "disagree": 0}, "mean_difference": -0.035, "mean_absolute_difference_as_percent_of_the_mean_size": 7.4, "mean_absolute_difference_in_changes_between_members_as_percent_of_their_mean_size": 12.0}, "RPBE against r²SCAN+rVV10": {"on_each_member's_sign": {"agree": 2, "disagree": 0}, "on_each_pair's_order": {"agree": 1, "disagree": 0}, "mean_difference": 0.13, "mean_absolute_difference_as_percent_of_the_mean_size": 27.4, "mean_absolute_difference_in_changes_between_members_as_percent_of_their_mean_size": 16.0}}}]}